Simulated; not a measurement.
{"formula": "Li3BN2", "space_group": "P2_1/c", "property": "point defect", "of": {"defect": "Be on B's site"}, "method": {"name": "r²SCAN supercell at one k-point, searched from several starting structures in PBEsol, corrected for its size, and set against HSE06's band edges", "program": "VASP 6.6.1, with our DFT code for the band edges and the permittivity, and pydefect 0.10.1 for the correction", "known_error": "Twenty-four acceptors' levels were 0.26 eV from measured ones on average, and mostly too deep; formation energies were 0.5 eV off for Schottky and Frenkel pairs, nearly all in halides, and a like calculation of neutral oxygen vacancies was 0.8 eV off."}, "notes": ["Charges from +1 to −1 were calculated, in a supercell of 96 atoms whose images lie 9.7 Å apart. There, at one mean-value k-point, away from Γ, VASP relaxed eight defect structures with PBEsol, and then, with r²SCAN, the best at each charge that the defect held. A relaxation stops, often at its first step in the second functional, once it is predicted to gain under 4 meV more in the first or 8 meV in the second, and that gain is counted. One that runs out of steps may have up to 50 meV left. The size correction (after Kumagai and Oba) uses a static permittivity of 7.7 to 11.2 by axis.", "The remaining notes are on the crystal's structure and ground state.", "The gap in r²SCAN is typically 20 to 30% too narrow, by our tests."], "caution": "Some of these results are doubtful; see the notes after them.", "structure": {"cell": {"a": 5.105, "b": 7.039, "c": 6.722, "beta": 112.85}, "sites": [["Li", "4e", 0.2428, 0.2078, 0.3136], ["Li", "4e", 0.2487, 0.5126, 0.1247], ["Li", "4e", 0.2503, 0.5167, 0.5012], ["B", "4e", 0.2851, 0.6803, 0.8239], ["N", "4e", 0.0652, 0.5618, 0.7813], ["N", "4e", 0.4938, 0.2032, 0.1338]], "relaxed_in": "r²SCAN", "starting_structure": "a calculated one from the Materials Project"}, "values": {"host_band_gap_eV": 4.7, "stable_charges": [0, -1], "transition_levels": [{"charges": "0/-1", "above_valence_band_eV": 1.18, "below_conduction_band_eV": 3.53}], "formation_energy_with_fermi_level_at_valence_band_top_eV": {"0": 2.23, "-1": 3.41}, "formation_energy_with_fermi_level_in_mid_gap_eV": 1.06, "growth_for_these_energies": {"favours_the_defect": "most", "chemical_potentials_from_elements_at_0_K_eV": {"Be": -1.68, "B": -2.85}, "in_equilibrium_with": ["N₂ gas at 1000 K and 1 bar", "solid LiBeN from the Materials Project", "solid Li₄BeN₂ from OQMD"]}, "unpaired_electrons": {"0": 1, "-1": 0}, "capture_of_a_carrier": {"charge_before": 0, "captures": "electron", "zero_phonon_line_eV": 3.53, "relaxation_energy_eV": 0.63, "mean_phonon_energy_meV": 80, "huang_rhys_factor": 7.9, "classical_barrier_to_nonradiative_capture_eV": 3.31, "emission_peak_if_radiative_eV": 2.89, "emission_width_at_300_K_eV": 0.55}}, "ground_state": {"method": "r²SCAN", "program": "our DFT code", "energy_above_hull_meV_per_atom": 0, "magnetic_order": "none"}, "notes_on_the_results": {"notes": ["Aligned by the mean electrostatic potential, HSE06's valence-band top lies 0.57 eV below r²SCAN's, and its conduction-band bottom 0.12 eV above r²SCAN's, whose gap is 4.01 eV with the supercell's settings. Unless it is said below, a deep level stays put while those edges move, so its depth changes by that edge's shift.", "At a charge of −1, it has 2 N at 1.49 Å, where B had 2 N at 1.34 Å. At a charge of 0, with one unpaired electron and 67% of the atoms' spin on two N, it has 2 N at 1.48 Å, where B had 2 N at 1.34 Å.", "At a charge of 0 the defect can capture an electron from the conduction-band bottom, which frees 3.53 eV. The atoms then move, by 0.9 amu^½ Å in mass-weighted distance, and give 0.63 eV to phonons, so the emission peaks at 2.89 eV. Of that relaxation, 0.34 eV is the correction for the cell's size, mostly for the ions' polarisation beyond it. The motion and its forces are only those within the cell. By the forces that set off that motion, the phonons' mean energy is 80 meV, and so the Huang–Rhys factor is 7.9. That makes the band 0.53 eV wide at half its height in the cold, and 0.55 eV at 300 K. The two states' parabolas cross 3.3 eV up, which is the classical barrier to capture without light. Any error in HSE06's gap passes into these energies. Stiff modes rule the phonons' mean energy, so the Huang–Rhys factor is a lower bound. The electron is taken from its band's edge, though by this method it first traps itself in this crystal, by perhaps 0.42 eV, which would lower the zero-phonon line by as much. In our tests in GaN, this method's emission peaks were 0.15 to 0.9 eV too low.", "N₂ is taken as no richer than at 1000 K and 1 bar, and all else is at 0 K. With the Fermi level less than 1.30 eV below the conduction-band bottom its energy is below zero, so it would form until it had pushed the Fermi level back.", "Only the nearest neighbours are listed, so longer bonds may be left out. HSE06 often makes so wide a gap too narrow, by a few tenths of an eV or, in the widest, by over 2 eV, so levels may lie further from one edge or both than is given, and one just inside the true gap may be missed. The edges' error also passes into the formation energies of charged states, and of those with a shallow or localised carrier."]}, "run_times": {"this_property": ["Our DFT code, r²SCAN single point (24 atoms, 48 k-points): 10 s on 4 vCPUs (Intel Xeon).", "Our DFT code, HSE06 single point with band energies (24 atoms, 24 k-points, bands at 3 k-points): 40 s on 16 vCPUs (AMD EPYC).", "Our DFT code, r²SCAN single point with band energies (24 atoms, 90 k-points, bands at 4 k-points): 18 s on 4 vCPUs (AMD EPYC).", "Our DFT code, r²SCAN DFPT Γ-point phonons, permittivity and Born charges with their ground state (24 atoms, 48 k-points, further k-points of its own for the field's response): 36 s on 16 vCPUs (AMD EPYC).", "pydefect, finite-size charge corrections, 10 runs: 2 to 3 s each on 4 vCPUs, summing to 24 s.", "Its runs, timed or not, include those on the perfect crystal, and any on an element, but not those behind its hull of competing phases."]}}